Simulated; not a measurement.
{"formula": "Rb2S", "space_group": "P6_3/mmc", "property": "infrared spectrum", "method": {"name": "r²SCAN+rVV10, from the harmonic vibrations at Γ and the Born charges, with the response to a field in r²SCAN", "program": "dft", "known_error": "In our tests of r²SCAN on 200 measured infrared and Raman lines of 41 crystals, half of the frequencies were within 1.6% and nine in ten within 7%, soft ones worst, but no intensity was compared with a measurement."}, "notes": ["By symmetry, the optical modes are 2E2g, seen in Raman spectra alone; 2A2u + 2E1u, seen in infrared spectra alone; and 2B1g + B2u + E2u, seen in neither.", "Only a few kinds of bond are examined in naming a mode's motion, so it may also stretch others.", "The lines are at their harmonic, transverse frequencies. Stability away from Γ wasn't calculated. Intensities are areas, averaged over directions and for a mole of the formula as it's written. A relative one has the largest as 100, and is null where symmetry forbids the line. Brackets give the direction of the field that is absorbed. Only the main shares of the kinetic energy are given.", "The remaining notes are on the crystal's structure and ground state.", "A real form can lie above another if it is made at high pressure or temperature. DFT can also misrank two forms, as r²SCAN puts rutile above anatase, and hcp Co above bcc.", "The gap in r²SCAN+rVV10 is typically 20 to 30% too narrow, by our tests."], "values": {"infrared_active_lines": 4, "strongest_line_cm-1": 176, "its_intensity_km_per_mol": 291, "total_intensity_km_per_mol": 530, "highest_polar_longitudinal_frequency_cm-1": 236, "lines": [{"frequency_cm-1": 47, "symmetry": "E2u", "relative_intensity": null, "raman_active": false, "kinetic_energy": "Rb 100%"}, {"frequency_cm-1": 51, "symmetry": "A2u (∥ c)", "relative_intensity": 10, "raman_active": false, "kinetic_energy": "Rb 86%"}, {"frequency_cm-1": 61, "symmetry": "B1g", "relative_intensity": null, "raman_active": false, "kinetic_energy": "Rb 99%"}, {"frequency_cm-1": 75, "symmetry": "A2u (∥ c)", "relative_intensity": 46, "raman_active": false, "kinetic_energy": "S 70%, Rb 30%", "motion": "stretches Rb–S"}, {"frequency_cm-1": 76, "symmetry": "E1u (⊥ c)", "relative_intensity": 27, "raman_active": false, "kinetic_energy": "Rb 86%"}, {"frequency_cm-1": 77, "symmetry": "E2g", "relative_intensity": null, "raman_active": true, "kinetic_energy": "Rb 79%, S 21%"}, {"frequency_cm-1": 101, "symmetry": "B2u", "relative_intensity": null, "raman_active": false, "kinetic_energy": "Rb 100%"}, {"frequency_cm-1": 141, "symmetry": "B1g", "relative_intensity": null, "raman_active": false, "kinetic_energy": "S 99%", "motion": "stretches Rb–S"}, {"frequency_cm-1": 176, "symmetry": "E1u (⊥ c)", "relative_intensity": 100, "raman_active": false, "kinetic_energy": "S 70%, Rb 30%", "motion": "stretches Rb–S"}, {"frequency_cm-1": 182, "symmetry": "E2g", "relative_intensity": null, "raman_active": true, "kinetic_energy": "S 79%, Rb 21%", "motion": "stretches Rb–S"}]}, "structure": {"cell": {"a": 5.501, "c": 7.243}, "sites": [["Rb", "2a", 0, 0, 0], ["Rb", "2c", "1/3", "2/3", 0.25], ["S", "2d", "1/3", "2/3", 0.75]], "relaxed_in": "r²SCAN+rVV10", "starting_structure": "a calculated one from the Materials Project"}, "ground_state": {"method": "r²SCAN+rVV10", "program": "dft", "energy_above_hull_meV_per_atom": 29, "magnetic_order": "none"}, "notes_on_the_results": {"notes": ["The Born charges, as means over directions and each element's atoms, are 1.10 for Rb and −2.21 for S.", "The remaining notes are on the crystal's structure and ground state.", "The crystal lies 29 meV per atom above another structure of this formula, a measured one (COD 9009068) in space group Fm-3m."]}, "run_times": {"this_property": ["r²SCAN+rVV10 finite-difference Γ-point phonons with their ground state (6 atoms, 100 k-points): 18 s on 16 vCPUs (Intel Xeon).", "r²SCAN DFPT permittivity and Born charges with their ground state (6 atoms, 100 k-points, further k-points of its own for the field's response): 50 s on 4 vCPUs (Intel Xeon).", "Together these used 8.1 vCPU-minutes."]}}